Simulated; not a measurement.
{"formula": "K2FeSe2", "space_group": "Ibam", "property": "relaxed structure and formation energy", "method": {"name": "r²SCAN+rVV10", "program": "dft"}, "notes": ["A learned potential took the relaxation's first steps, and DFT finished it. No distortion of lower symmetry was looked for, except any that an order of spins or orbitals brings, so the crystal may be unstable against one.", "The hull is built from a list of measured and predicted phases of these elements, in the same method. Most of those were relaxed by a learned potential and then loosely by DFT, which in a few left the potential's cell as it was.", "In our tests the cohesive energies of 22 transition metals missed by 0.4 eV per atom on average, and a compound carries its elements' errors in proportion.", "The formation energy is relative to bcc K, ferromagnetic bcc Fe and trigonal Se.", "Our list of phases has no other structure of this formula, so none was compared.", "Its gap is called direct or indirect in the zone of the magnetic cell, which is twice as large as the crystal's primitive cell and folds its bands.", "Without a U, the gap in r²SCAN+rVV10 of a compound with moments on an open d shell can be several times too narrow.", "r²SCAN+rVV10 can choose the wrong magnetic order, or give one to a crystal that really has none.", "r²SCAN puts the magnetic metals Cr, Fe and Co too low in energy beside many of their compounds, so this crystal's energy above the hull may be too high."], "structure": {"cell": {"a": 6.999, "b": 13.13, "c": 6.159}, "sites": [["K", "8j", 0.1664, 0.3542, 0], ["Fe", "4a", 0, 0, 0.25], ["Se", "8j", 0.1937, 0.1044, 0]], "relaxed_in": "r²SCAN+rVV10", "before_relaxation": {"source": "a calculated one from the Open Quantum Materials Database", "space_group": "Ibam", "cell": {"a": 7.105, "b": 13.298, "c": 6.226}, "sites": [["K", "8j", 0.1692, 0.3546, 0], ["Fe", "4a", 0, 0, 0.25], ["Se", "8j", 0.1907, 0.1029, 0]]}}, "values": {"formation_energy_eV_per_atom": -1.046, "energy_above_hull_meV_per_atom": 11, "cohesive_energy_eV_per_atom": 3.48, "band_gap_eV": 1.26, "gap_is_direct": false, "least_direct_gap_eV": 1.32, "density_g_per_cm3": 3.43, "volume_Å3_per_atom": 28.3, "magnetic_order": "antiferromagnetic", "kind_of_order_is_decided_in_this_method": true, "net_moment_μB_per_formula_unit": 0.0, "dimensions_of_bonding": 3, "is_polar": false, "nearest_neighbours_Å": {"Fe–Se": 2.47, "K–Se": 3.28}, "neighbours": {"K": "6 Se at 3.28 to 3.73 Å and 2 Fe at 3.39 Å [KSe₆ octahedron, uneven bonds, angles 65 to 106°]", "Fe": "4 Se at 2.47 Å [FeSe₄ tetrahedron, angles 103 to 113°]", "Se": "2 Fe at 2.47 Å (77° apart) and 6 K at 3.28 to 3.73 Å"}, "shortest_distances_of_other_pairs_Å": {"Fe–Fe": 3.08, "K–K": 3.86}, "lowest_mixture_of_other_formulas": [{"formula": "K9Fe2Se7", "space_group": "P2_13", "share_of_atoms": 0.48, "formation_energy_eV_per_atom": -1.183, "structure_is_from": "the Materials Project"}, {"formula": "K3Fe2Se4", "space_group": "Pnma", "share_of_atoms": 0.48, "formation_energy_eV_per_atom": -1.02, "structure_is_from": "the Materials Project"}, {"formula": "Fe", "share_of_atoms": 0.04}], "energy_above_that_mixture_meV_per_atom": 11}, "notes_on_the_results": {"notes": ["Through its 4 Se, Fe shares edges with 2 Fe. That count leaves out K.", "The relaxed crystal is itself among the listed phases, one built by analogy with a form of K₂MnSe₂."], "on_the_method": {"known_error": "On compounds with a large volume per atom in our tests, it missed measured formation enthalpies by 0.06 eV per atom and volumes by 1.7% on average. Its competing phases and elements may have used any of our builds. Put on one zero, their energies agreed within 0.13 meV per atom in nine of ten, but about one magnetic run in fifty ended in another state."}}, "run_times": {"relaxation_and_ground_state": ["The learned potential PET-OMat, first guess at the structure, which DFT may not use (10 atoms): 9 s on 4 vCPUs (AMD EPYC).", "r²SCAN+rVV10 single point, 9 runs: from 6 s (10 atoms, 24 k-points, light settings) to 23 s (10 atoms, 32 k-points, spin-polarised) on 4 vCPUs, summing to 1.8 min.", "r²SCAN+rVV10 single point, 6 runs (spin-polarised): from 7 s (20 atoms, 24 k-points, light settings) to 16 s (20 atoms, 64 k-points) on 16 vCPUs, summing to 71 s.", "r²SCAN+rVV10 relaxation (10 atoms, 32 k-points, spin-polarised, 5 steps): 11 s on 16 vCPUs (AMD EPYC).", "r²SCAN+rVV10 single point with band energies, 2 runs (20 atoms, 64 k-points, spin-polarised): 26 s (bands at 14 k-points) and 32 s (bands at 49 k-points) on 16 vCPUs (AMD EPYC).", "Together these used 45 vCPU-minutes."]}}